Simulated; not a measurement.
{"formula": "FeZn3", "space_group": "Pm-3m", "property": "relaxed structure and formation energy", "method": {"name": "r²SCAN", "program": "dft", "known_error": "On magnetic metals in our tests, it missed measured formation enthalpies by 0.08 eV per atom and volumes by 2% on average. Its competing phases and elements may have used one too. Put on one zero, their energies agreed within 0.13 meV per atom in nine of ten, but about one magnetic run in fifty ended in another state."}, "notes": ["A learned potential took the relaxation's first steps, and DFT finished it. No distortion of lower symmetry was looked for, except any that an order of spins or orbitals brings, so the crystal may be unstable against one.", "The hull is built from a list of measured and predicted phases of these elements, in the same method. Most of those were relaxed by a learned potential and then loosely by DFT, which in a few left the potential's cell as it was.", "In our tests the cohesive energies of 22 transition metals missed by 0.4 eV per atom on average, and a compound carries its elements' errors in proportion.", "The states at the Fermi level are averaged over about 0.1 eV.", "The formation energy is relative to ferromagnetic bcc Fe and hcp Zn.", "r²SCAN puts the magnetic metals Cr, Fe and Co too low in energy beside many of their compounds, so one that has been made can seem unstable, most of all where that element is among its competing phases. In our tests, the formation energies of CoSb, Co₂P, Zr₂Co, HfCo₂, FeGe, FeSi and Cr₃Si lay about 0.1 to 0.2 eV per atom above measured ones, but those of Pt's alloys with Cr or Fe (CrPt₃, FePt, FePt₃ and Fe₃Pt) lay about as far below.", "r²SCAN can give a metal moments that are too large, or that the real one lacks, and can choose the wrong order."], "values": {"formation_energy_eV_per_atom": -0.023, "energy_above_hull_meV_per_atom": 2, "cohesive_energy_eV_per_atom": 2.29, "band_gap_eV": 0.0, "states_at_fermi_level_per_eV_per_atom": 0.35, "unenhanced_sommerfeld_coefficient_mJ_per_K2_per_mol_of_atoms": 0.82, "density_g_per_cm3": 8.04, "volume_Å3_per_atom": 13.01, "magnetic_order": "ferromagnetic", "kind_of_order_is_decided_in_this_method": true, "net_moment_μB_per_formula_unit": 2.25, "dimensions_of_bonding": 3, "is_polar": false, "nearest_neighbours_Å": {"Fe–Zn": 2.64}, "neighbours": {"Fe": "12 Zn at 2.64 Å [cuboctahedron]", "Zn": "4 Fe at 2.64 Å and 8 Zn at 2.64 Å [cuboctahedron]"}, "shortest_distances_of_other_pairs_Å": {"Fe–Fe": 3.73}, "lowest_mixture_of_other_formulas": [{"formula": "Fe4Zn9", "space_group": "I-43m", "share_of_atoms": 0.756, "formation_energy_eV_per_atom": -0.031, "structure_is_from": "the Materials Project"}, {"formula": "FeZn13", "space_group": "C2/m", "share_of_atoms": 0.244, "formation_energy_eV_per_atom": -0.009, "structure_is_from": "the Materials Project"}], "energy_above_that_mixture_meV_per_atom": 2}, "structure": {"cell": {"a": 3.734}, "sites": [["Fe", "1a", 0, 0, 0], ["Zn", "3c", 0, 0.5, 0.5]], "relaxed_in": "r²SCAN", "before_relaxation": {"source": "a calculated one from the Open Quantum Materials Database", "space_group": "Pm-3m", "cell": {"a": 3.762}, "sites": [["Fe", "1a", 0, 0, 0], ["Zn", "3c", 0, 0.5, 0.5]]}}, "notes_on_the_results": {"notes": ["Learned potentials relaxed some other structures of this formula and put them higher, and DFT didn't calculate them, so one may still be lower. The nearest are in space groups I4/mmm and P6_3/mmc, and are estimated to lie about 40 and 60 meV per atom higher.", "The relaxed crystal is itself among the listed phases, one built by analogy."]}, "run_times": {"relaxation_and_ground_state": ["The learned potential PET-OMat, first guess at the structure, which DFT may not use (4 atoms): 6 s on 4 vCPUs (Intel Xeon).", "r²SCAN single point, 8 runs: from 5 s (4 atoms, 864 k-points, light settings) to 16 s (8 atoms, 1,024 k-points, spin-polarised) on 4 vCPUs (AMD EPYC), summing to 73 s.", "r²SCAN single point (16 atoms, 256 k-points, spin-polarised, light settings): 12 s on 16 vCPUs (AMD EPYC).", "r²SCAN relaxation, 2 runs (spin-polarised, 5 steps): 10 s (8 atoms, 7×7×7 k-mesh) and 11 s (4 atoms, 686 k-points) on 4 vCPUs (AMD EPYC).", "r²SCAN relaxation, 2 runs (spin-polarised): 9 s (4 atoms, 4,394 k-points, 5 steps) and 10 s (8 atoms, 384 k-points, 6 steps) on 16 vCPUs (AMD EPYC).", "r²SCAN single point with band energies (4 atoms, 4,394 k-points, bands at 146 k-points, spin-polarised): 21 s on 4 vCPUs (AMD EPYC).", "Together these used 16 vCPU-minutes."]}}